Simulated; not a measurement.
{"formula": "Ti3Nb3Au", "space_group": "P-1", "property": "Bader charges", "method": {"name": "r²SCAN, with Bader's analysis of the density", "program": "our DFT code", "known_error": "In our tests on over 100 crystals, our DFT code's and VASP's mean charges of an element differed by 0.01 e in the median, and by about 0.3 e at most, in perchlorates, where our DFT code's match a calculation with all the electrons."}, "notes": ["Sites are numbered by element in the order of the structure's list, and are given only where an element's atoms differ by 0.05 e or more.", "A Bader charge is not an oxidation state: in a salt it's usually smaller, and in an alloy it also counts how the atoms share the space.", "Our own script averages the atoms' charges, and gives any maximum of the density on a bond between two like atoms of a non-metal or metalloid to those atoms.", "Electrons between the atoms, as in an electride, count as an atom's unless the density has a maximum there.", "The values leave out spin–orbit coupling."], "caution": "The crystal's structure or ground state is in some doubt; see the notes after the results.", "structure": {"cell": {"a": 5.594, "b": 7.075, "c": 7.122, "alpha": 117.54, "beta": 97.12, "gamma": 98.12}, "sites": [["Ti", "2i", 0.0468, 0.4329, 0.2814], ["Ti", "2i", 0.2418, 0.0034, 0.9956], ["Ti", "2i", 0.3884, 0.7208, 0.1427], ["Nb", "2i", 0.0929, 0.2779, 0.8535], ["Nb", "2i", 0.1747, 0.1392, 0.424], ["Nb", "2i", 0.3188, 0.8617, 0.5738], ["Au", "2i", 0.4598, 0.5765, 0.7304]], "relaxed_in": "r²SCAN", "starting_structure": "a calculated one from the Alexandria database"}, "values": {"mean_charges_e": {"Ti": 0.91, "Nb": -0.29, "Au": -1.87}, "charges_of_unlike_sites_e": {"Ti1": 0.93, "Ti2": 0.82, "Ti3": 0.99, "Nb1": -0.51, "Nb2": -0.1, "Nb3": -0.26}, "mean_basin_volumes_Å3": {"Ti": 12.2, "Nb": 19.5, "Au": 25.4}}, "ground_state": {"method": "r²SCAN", "program": "our DFT code", "energy_above_hull_meV_per_atom": 104, "magnetic_order": "ferromagnetic", "kind_of_order_is_decided_in_this_method": false}, "notes_on_the_results": {"notes": ["The remaining notes are on the crystal's structure and ground state.", "The magnetic order is undecided, since the lowest states are too close to rank with confidence. DFT often gives a metal weak moments that the real one lacks, so this one's may not be real."]}, "run_times": {"this_property": ["Our DFT code, r²SCAN single point with Bader charges (14 atoms, 480 k-points, spin-polarised): 8.2 min on 16 vCPUs (Intel Xeon)."]}}